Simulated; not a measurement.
{"formula": "Ca3Al3TaSi2O14", "space_group": "P321", "property": "Seebeck coefficient against doping and temperature", "of": {"carriers": "electrons"}, "method": {"name": "Boltzmann equation at a constant relaxation time, on r²SCAN's bands with spin–orbit coupling", "program": "The DFT code and BoltzTraP2 26.3.1", "known_error": "In our only tests with gaps over 1 eV in r²SCAN, on three oxides and TiCoSb, whose gaps reach 2.2 eV, it fell short of all 14 measured coefficients, typically by a third."}, "notes": ["BoltzTraP2 interpolated the bands from 53 k-points that symmetry leaves distinct, and misses further points near the edges by about 3 meV.", "Each mass is that of one parabolic band with as many electrons and the same conductivity or Seebeck coefficient.", "While one sign of carrier conducts, the coefficient depends on how the relaxation time changes with energy, and not on its length. The second set of values has scattering in proportion to the density of states, which in doped crystals missed measurements by more, nearly always falling short, and sometimes had the wrong sign.", "The highest power factor is sought among the dopings of 10¹⁷ to 10²¹ per cm³ that give the coefficient the carriers' own sign, and leave the Fermi level within 0.5 eV of the gap.", "Doping only moves the Fermi level in the static crystal's bands, which is crude at 10²¹ per cm³. Phonon drag and polarons are left out, and whether the crystal can be so doped or so heated isn't calculated.", "The remaining notes are on the crystal's structure and ground state.", "In a wide-gap oxide of Ti, V, Nb, Ta, Mo or W, the gap in r²SCAN is typically 0 to 15% below the measured edge of absorption, by our tests."], "caution": "Some of these results are doubtful; see the notes after them.", "values": {"net_doping_per_cm3": [1e+18, 1e+19, 1e+20, 1e+21], "seebeck_coefficient_microvolt_per_K": {"300 K": [-777, -578, -380, -177], "600 K": [-794, -596, -397, -192], "900 K": [-801, -602, -403, -198]}, "seebeck_coefficient_with_scattering_by_density_of_states_microvolt_per_K": {"300 K": [-775, -577, -381, -193], "600 K": [-802, -603, -404, -199], "900 K": [-805, -607, -408, -202]}, "seebeck_coefficient_by_axis_microvolt_per_K": {"a": {"300 K": [-705, -506, -308, -109], "600 K": [-762, -564, -365, -167], "900 K": [-792, -594, -396, -197]}, "c": {"300 K": [-779, -581, -382, -179], "600 K": [-795, -597, -398, -192], "900 K": [-801, -602, -404, -198]}}, "conductivity_over_relaxation_time_1e18_per_ohm_m_s": {"300 K": [0.0051, 0.051, 0.51, 4.9], "600 K": [0.004, 0.04, 0.4, 3.8], "900 K": [0.0031, 0.031, 0.31, 2.9]}, "conductivity_over_relaxation_time_by_axis_1e18_per_ohm_m_s": {"a": {"300 K": [0.00023, 0.0023, 0.022, 0.16], "600 K": [0.00012, 0.0012, 0.011, 0.097], "900 K": [8.1e-05, 0.00081, 0.0081, 0.072]}, "c": {"300 K": [0.015, 0.15, 1.5, 14], "600 K": [0.012, 0.12, 1.2, 11], "900 K": [0.0091, 0.091, 0.91, 8.5]}}, "fermi_level_above_the_conduction_band_bottom_eV": {"300 K": [-0.18, -0.12, -0.06, 0.01], "600 K": [-0.4, -0.28, -0.16, -0.03], "900 K": [-0.63, -0.45, -0.27, -0.08]}, "conductivity_mass_in_electron_masses": {"300 K": [5.5, 5.5, 5.5, 5.7], "600 K": [7.0, 7.0, 7.0, 7.4], "900 K": [9.1, 9.1, 9.2, 9.8]}, "seebeck_mass_in_electron_masses": {"300 K": [9.0, 9.0, 8.9, 7.8], "600 K": [5.1, 5.1, 5.1, 4.5], "900 K": [3.6, 3.6, 3.6, 3.2]}, "highest_power_factor_over_relaxation_time_1e10_W_per_m_K2_s": {"300 K": 15, "600 K": 14, "900 K": 11}, "doping_at_that_power_factor_per_cm3": {"300 K": 9e+20, "600 K": 9e+20, "900 K": 1e+21}, "seebeck_coefficient_at_that_power_factor_microvolt_per_K": {"300 K": -188, "600 K": -199, "900 K": -202}, "gap_of_these_bands_eV": 5.22}, "structure": {"cell": {"a": 8.019, "c": 4.909}, "sites": [["Ca", "3e", 0.4231, 0, 0], ["Al", "3f", 0.7428, 0, 0.5], ["Ta", "1a", 0, 0, 0], ["Si", "2d", "1/3", "2/3", 0.4559], ["O", "2d", "1/3", "2/3", 0.7814], ["O", "6g", 0.0917, 0.2269, 0.7586], ["O", "6g", 0.1551, 0.6834, 0.3198]], "relaxed_in": "r²SCAN", "starting_structure": "a calculated one from the Materials Cloud three-dimensional crystals database, as copied in the data set Massive Atomic Diversity"}, "ground_state": {"method": "r²SCAN", "program": "dft", "energy_above_hull_meV_per_atom": 13, "magnetic_order": "none"}, "notes_on_the_results": {"notes": ["The electrons are so heavy that they may hop rather than move in bands, which the calculation assumes.", "The bands have a gap of 5.22 eV, against a gap of 5.28 eV without spin–orbit coupling.", "Within 0.3 eV of their bottom, the conduction bands have minima at Γ (one valley), at H (one valley, 0.01 eV higher) and at a point near k = (0.33, 0.33, 0.21) (2 valleys, in one spin–orbit branch, 0.19 eV higher). Here k is in the reciprocal axes of the conventional cell. Valleys with a barrier of under 15 meV between them count as one. Where the coupling parts the spins, a valley that is named for a point may lie beside it.", "The values without an axis are for grains of all orientations side by side. It can conduct under 5% as well in the plane of a and b as it does at best, so the coefficient there is of little use."]}, "run_times": {"this_property": ["r²SCAN+SOC single point with band energies, 2 runs (23 atoms, 36 k-points): 37 s (bands at 27 k-points) and 50 s (bands at 66 k-points) on 16 vCPUs (AMD EPYC).", "BoltzTraP2, band interpolation and Boltzmann transport (23 atoms, 34 bands, 53 irreducible k-points): 8 s on 4 vCPUs (Intel Xeon).", "BoltzTraP2, band interpolation and search for valleys (23 atoms, 34 bands, 53 irreducible k-points): 2 s on 4 vCPUs (Intel Xeon).", "Together these used 24 vCPU-minutes."]}}